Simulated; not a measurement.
{"formula": "Ni3Pd2Se8", "space_group": "C2/m", "property": "magnetic ground state among collinear orders", "method": {"name": "r²SCAN", "program": "dft", "known_error": "On metals of V to Ni other than oxides and halides in our tests, it told rightly whether a magnet has a net moment or is an antiferromagnet in 82 of 96, made strong magnets' net moments 14% too large on average, and gave moments to 13 of 22 that have no magnetic order. Its competing phases and elements may have used any of our builds. Put on one zero, their energies agreed within 0.13 meV per atom in nine of ten, but about one magnetic run in fifty ended in another state."}, "structure": {"cell": {"a": 10.741, "b": 7.208, "c": 6.464, "beta": 98.38}, "sites": [["Ni", "2a", 0, 0, 0], ["Ni", "4h", 0, 0.2473, 0.5], ["Pd", "4i", 0.2846, 0, 0.9425], ["Se", "4i", 0.1161, 0, 0.3617], ["Se", "4i", 0.376, 0, 0.5955], ["Se", "8j", 0.1148, 0.2347, 0.8471]], "relaxed_in": "r²SCAN", "starting_structure": "a calculated one from the Alexandria database"}, "values": {"magnetic_order": "none", "kind_of_order_is_decided_in_this_method": true, "net_moment_μB_per_formula_unit": 0.0}, "ground_state": {"method": "r²SCAN", "program": "dft", "energy_above_hull_meV_per_atom": 68}, "notes_on_the_results": {"notes": ["No lower state came from starting with parallel or opposed spins."]}}